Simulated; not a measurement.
{"formula": "MnTeF2", "space_group": "R-3m", "property": "band gap", "method": {"name": "HSE06, without phonons or spin–orbit coupling", "program": "dft", "known_error": "In our tests HSE06 left no gap in two magnets that are measured to have one of about 1 eV or more."}, "notes": ["The calculation keeps the crystal's symmetry, so it could miss a gap that needs orbitals or charges to order, or atoms to pair.", "The remaining notes are on the crystal's structure and ground state.", "r²SCAN+U+rVV10 can choose the wrong magnetic order, or give one to a crystal that really has none."], "caution": "The crystal's structure or ground state is in some doubt; see the notes after the results.", "values": {"band_gap_eV": 0.0, "sizes_of_the_largest_moments_within_atomic_spheres_μB": {"Mn": 4.27}}, "structure": {"cell": {"a": 3.231, "c": 27.246}, "sites": [["Mn", "3a", 0, 0, 0], ["Te", "3b", 0, 0, 0.5], ["F", "6c", 0, 0, 0.3698]], "relaxed_in": "r²SCAN+U+rVV10 (U = 1.7 eV on Mn)", "starting_structure": "a calculated one from the Alexandria database"}, "ground_state": {"method": "r²SCAN+U+rVV10", "program": "dft", "energy_above_hull_meV_per_atom": 252, "band_gap_eV": 0.0, "band_gap_with_spin_orbit_eV": 0.0, "magnetic_order": "ferromagnetic", "kind_of_order_is_decided_in_this_method": false}, "notes_on_the_results": {"notes": ["Neither spin has a gap at the Fermi level in HSE06.", "The remaining notes are on the crystal's structure and ground state.", "The magnetic order is undecided, since the lowest states are too close to rank with confidence.", "The crystal comes out as a metal with its U, which suits insulators: a U favours moments, and an order of charges or orbitals that would open a gap can be missed."]}, "run_times": {"this_property": ["HSE06 single point with band energies, 2 runs (4 atoms, 196 k-points, bands at 7 k-points, spin-polarised): 29 to 36 s each on 16 vCPUs (AMD EPYC).", "PBEsol+U single point, 2 runs (4 atoms, 49 k-points, spin-polarised): 5 s each on 4 vCPUs (AMD EPYC).", "PBEsol+U search for the lowest filling of the orbitals (4 atoms, 49 k-points, spin-polarised, light settings): 12 s on 4 vCPUs (AMD EPYC).", "Together these used 19 vCPU-minutes."]}}